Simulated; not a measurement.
{"formula": "SrCaSn2O6", "space_group": "Pmn2_1", "property": "Bader charges", "method": {"name": "r²SCAN, with Bader's analysis of the density", "program": "our DFT code", "known_error": "In our tests on over 100 crystals, our DFT code's and VASP's mean charges of an element differed by 0.01 e in the median, and by about 0.3 e at most, in perchlorates, where our DFT code's match a calculation with all the electrons."}, "notes": ["A Bader charge is not an oxidation state: in a salt it's usually smaller, and in an alloy it also counts how the atoms share the space.", "Our own script averages the atoms' charges, and gives any maximum of the density on a bond between two like atoms of a non-metal or metalloid to those atoms.", "The values leave out spin–orbit coupling.", "The remaining notes are on the crystal's structure and ground state.", "The gap in r²SCAN is typically 20 to 30% too narrow, by our tests."], "structure": {"cell": {"a": 7.989, "b": 5.718, "c": 5.622}, "sites": [["Sr", "2a", 0, 0.218, 0], ["Ca", "2a", 0, 0.698, 0.4785], ["Sn", "4b", 0.2493, 0.7526, 0.9925], ["O", "2a", 0, 0.2821, 0.5675], ["O", "2a", 0, 0.7719, 0.8938], ["O", "4b", 0.2009, 0.9524, 0.2926], ["O", "4b", 0.2068, 0.4676, 0.2087]], "relaxed_in": "r²SCAN", "starting_structure": "a calculated one from the Open Quantum Materials Database"}, "values": {"mean_charges_e": {"Sr": 1.62, "Ca": 1.62, "Sn": 2.57, "O": -1.4}, "mean_basin_volumes_Å3": {"Sr": 15.5, "Ca": 11.9, "Sn": 9.7, "O": 13.6}}, "ground_state": {"method": "r²SCAN", "program": "our DFT code", "energy_above_hull_meV_per_atom": 10, "magnetic_order": "none"}, "run_times": {"this_property": ["Our DFT code, r²SCAN single point with Bader charges (20 atoms, 150 k-points): 36 s on 4 vCPUs (AMD EPYC)."]}}